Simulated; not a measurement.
{"formula": "CaCr2(P2O7)2", "space_group": "P1", "property": "band gap", "method": {"name": "HSE06, without phonons or spin–orbit coupling", "program": "dft", "known_error": "In our tests on 44 magnetic insulators of 3d metals, HSE06 missed the measured gap, mostly an edge of absorption, by 0.7 eV on average, and was usually too wide."}, "notes": ["Whether the gap is direct is judged in the zone of the magnetic cell, which is twice as large as the crystal's primitive cell and folds its bands.", "Excitations within a partly filled d shell can absorb light far below this gap.", "The remaining notes are on the crystal's structure and ground state.", "r²SCAN+U can choose the wrong magnetic order, or give one to a crystal that really has none."], "structure": {"cell": {"a": 6.276, "b": 6.311, "c": 6.923, "alpha": 65.06, "beta": 86.52, "gamma": 82.13}, "sites": [["Ca", "1a", -0.0132, -0.0024, 0.007], ["Cr", "1a", 0.5365, 0.5625, 0.1254], ["Cr", "1a", 0.8247, 0.7178, 0.7015], ["P", "1a", 0.0526, 0.4327, 0.1634], ["P", "1a", 0.3067, 0.8494, 0.6784], ["P", "1a", 0.5683, 0.9853, 0.2702], ["P", "1a", 0.7821, 0.2998, 0.5644], ["O", "1a", 0.1252, 0.2426, 0.0958], ["O", "1a", 0.1362, 0.7017, 0.675], ["O", "1a", 0.2184, 0.5948, 0.1492], ["O", "1a", 0.2342, 0.033, 0.7561], ["O", "1a", 0.3848, 0.9749, 0.4373], ["O", "1a", 0.513, 0.6886, 0.7988], ["O", "1a", 0.5148, 0.8768, 0.1243], ["O", "1a", 0.5833, 0.4259, 0.4327], ["O", "1a", 0.5988, 0.241, 0.1379], ["O", "1a", 0.7781, 0.8514, 0.3924], ["O", "1a", 0.7819, 0.0361, 0.6988], ["O", "1a", 0.8392, 0.3957, 0.7204], ["O", "1a", 0.8515, 0.6028, 0.0351], ["O", "1a", 0.9791, 0.325, 0.4032]], "relaxed_in": "r²SCAN+U (U = 1 eV on Cr)", "starting_structure": "a calculated one from the Alexandria database"}, "values": {"band_gap_eV": 4.42, "gap_type": "direct", "least_direct_gap_eV": 4.42, "sizes_of_the_largest_moments_within_atomic_spheres_μB": {"Cr": 2.45}}, "ground_state": {"method": "r²SCAN+U", "program": "dft", "energy_above_hull_meV_per_atom": 19, "band_gap_eV": 2.88, "magnetic_order": "antiferromagnetic"}, "run_times": {"this_property": ["HSE06 single point with band energies (42 atoms, 18 k-points, bands at 6 k-points, spin-polarised): 3.4 min on 16 vCPUs (AMD EPYC)."]}}